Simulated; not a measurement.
{"formula": "As2S0.312Se2.688", "space_group": "P2_1/c", "property": "random alloy", "of": {"alloy": "As2(S1-xSex)3", "x": 0.896}, "method": {"name": "r²SCAN+rVV10 on a special quasirandom cell of 80 atoms, at 0 K and without the entropy of mixing; the gap is HSE06's without spin–orbit coupling, self-consistent on one k-point, plus what a dense mesh adds in the end members, and with degenerate band edges averaged", "program": "The DFT code, and icet 4.0 for the arrangement", "known_error": "In our tests on 150 semiconductors to which it gave 1 to 4 eV, HSE06 missed the measured gap by 0.3 eV on average, and was up to about 1 eV too narrow in ionic ones; in 15 alloys, mostly of tetrahedral semiconductors, its bowing was 0.2 eV off on average."}, "notes": ["A point with no name holds a band edge of an end member, and in the alloy may lie on a valley's slope.", "The distances are means over each shared site's 2 nearest atoms.", "S could take 3 kinds of site, and which it prefers wasn't sought.", "The formation energy is relative to grey As, trigonal Se and orthorhombic S₈.", "Coordinates of k are in the reciprocal axes of the conventional cell."], "structure": {"cell": {"a": 4.321, "b": 9.984, "c": 12.731, "beta": 109.26}, "sites": [["As", "4e", 0.1255, 0.3025, 0.2355], ["As", "4e", 0.392, 0.177, 0.0106], [{"S": 0.104, "Se": 0.896}, "4e", 0.0573, 0.7019, 0.1222], [{"S": 0.104, "Se": 0.896}, "4e", 0.1824, 0.0931, 0.1523], [{"S": 0.104, "Se": 0.896}, "4e", 0.3704, 0.6191, 0.9023]], "relaxed_in": "r²SCAN+rVV10", "starting_structure": "one between the relaxed As2S3 and As2Se3, both begun in the structure of As2S3, which is a measured one from the Crystallography Open Database"}, "values": {"band_gap_eV": 2.05, "band_gap_with_spin_orbit_eV": 2.04, "gap_type": "indirect", "valence_top_at": "zone-boundary point k = (0.5, 0, 0)", "conduction_bottom_at": "near k = (0.07, 0.29, −0.31)", "least_direct_gap_eV": 2.37, "gaps_to_the_conduction_edge_at_other_points_eV": {"near k = (0.23, 0.31, −0.28)": 2.1, "Γ": 2.1}, "bowing_at_this_x_eV": 0.35, "end_members_gaps_in_this_structure_eV": {"As2S3": 2.72, "As2Se3": 2.01}, "mixing_energy_meV_per_atom": 1.9, "interaction_parameter_eV_per_shared_site": 0.033, "formation_energy_eV_per_atom": -0.139, "density_g_per_cm3": 4.77, "volume_Å3_per_atom": 25.92, "volume_above_vegards_law_percent": 0.2, "mean_nearest_neighbour_distances_Å": {"As–S": 2.29, "As–Se": 2.42}}, "ground_state": {"method": "r²SCAN+rVV10", "program": "dft", "energy_above_hull_meV_per_atom": 2}, "notes_on_the_results": {"notes": ["The structure is the supercell's average, in As2S3's symmetry, and the atoms lie up to 0.16 Å from its sites. A learned potential took the relaxation's first steps, and DFT finished it."]}, "run_times": {"this_property": ["r²SCAN+rVV10 single point, 2 runs (20 atoms, 20 k-points, spin-polarised): 8 to 9 s each on 16 vCPUs (AMD EPYC).", "r²SCAN+rVV10 relaxation, 4 runs (20 atoms): from 6 s (84 k-points, 2 steps) to 18 s (20 k-points, 10 steps) on 16 vCPUs (AMD EPYC), summing to 44 s.", "r²SCAN+rVV10 single point with band energies, 3 runs (20 atoms, 20 k-points): from 9 s (bands at 37 k-points) to 14 s (bands at 72 k-points) on 16 vCPUs (AMD EPYC), summing to 34 s.", "The learned potential PET-MAD, first guess at the structure, which DFT may not use (20 atoms): 16 s on 4 vCPUs (Intel Xeon).", "r²SCAN+rVV10 single point, 2 runs (20 atoms, spin-polarised): 15 s (20 k-points) and 20 s (16 k-points) on 16 vCPUs (Intel Xeon).", "r²SCAN+rVV10 single point, 2 runs (20 atoms, 32 k-points): 19 to 26 s each on 4 vCPUs (Intel Xeon).", "r²SCAN+rVV10 relaxation, 5 runs: from 10 s (20 atoms, 12 k-points, 6 steps) to 3.8 min (80 atoms, 2×2×2 k-mesh, 8 steps) on 16 vCPUs (Intel Xeon), summing to 5.1 min.", "r²SCAN+rVV10 single point with band energies, 4 runs: from 12 s (20 atoms, 20 k-points, bands at 30 k-points) to 83 s (80 atoms, 1 k-point, bands at 7 k-points) on 16 vCPUs (Intel Xeon), summing to 2.5 min.", "r²SCAN+rVV10 single point with band energies, 2 runs (20 atoms, 4 k-points, bands at 5 k-points): 11 to 27 s each on 4 vCPUs (Intel Xeon).", "The learned potential PET-MAD, relaxations of the shaken end members, with the choice of their supercell (80 atoms): 78 s on 4 vCPUs (Intel Xeon).", "HSE06 single point with band energies, 3 runs (20 atoms, bands at 5 k-points): from 27 s (24 k-points) to 72 s (4 k-points) on 16 vCPUs (Intel Xeon), summing to 2.4 min.", "HSE06 single point with band energies (20 atoms, 45 k-points, bands at 5 k-points): 42 s on 32 vCPUs (Intel Xeon).", "icet and the learned potential PET-MAD, search for a special quasirandom structure, and its relaxation to start DFT from (80 atoms): 48 s on 4 vCPUs (AMD EPYC).", "r²SCAN+rVV10+SOC single point with band energies, 2 runs (20 atoms, 4 k-points, bands at 5 k-points): 8 to 15 s each on 16 vCPUs.", "HSE06 single point with unfolded bands (80 atoms, 1 k-point, bands at 5 k-points): 33 min on 32 vCPUs (Intel Xeon).", "Together these used 21 vCPU-hours.", "Its runs, timed or not, include those on its pure end members."]}}